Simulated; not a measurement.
{"formula": "AlZrSbO6", "space_group": "P4_2nm", "property": "electric field gradients and quadrupole couplings", "method": {"name": "r²SCAN", "program": "dft", "known_error": "In our tests on 74 crystals, 83 quadrupole couplings of various elements lay typically 10% from the measured ones, and within 25% four times in five, though small ones can be far off."}, "notes": ["The gradients are for atoms at rest. Vzz is the tensor's principal value of largest size. A coupling is the size of eQVzz/h, for the isotope's tabulated quadrupole moment Q (Stone, IAEA, INDC(NDS)-0833, 2021). A site's number counts its element's sites in the structure's order.", "Spin–orbit coupling is left out, which can move the gradients at and beside Sb. In our tests it moved some heavy elements' by next to nothing, and Bi's in Bi₂Se₃ by over half.", "The remaining notes are on the crystal's structure and ground state.", "The gap in r²SCAN is typically 20 to 30% too narrow, by our tests."], "structure": {"cell": {"a": 4.658, "c": 9.209}, "sites": [["Al", "2a", 0, 0, 0], ["Zr", "2a", 0, 0, 0.3315], ["Sb", "2a", 0, 0, 0.6663], ["O", "4c", 0.1839, 0.1839, 0.8373], ["O", "4c", 0.1973, 0.1973, 0.1557], ["O", "4c", 0.2049, 0.2049, 0.5073]], "relaxed_in": "r²SCAN", "starting_structure": "a calculated one from the Alexandria database"}, "values": {"sites": {"Al": {"Vzz_1e21_V_per_m2": -0.62, "asymmetry": 0.17, "isotope": "27Al", "quadrupole_coupling_size_MHz": 2.19, "highest_NQR_line_MHz": 0.652}, "Zr": {"Vzz_1e21_V_per_m2": 8.48, "asymmetry": 0.3, "isotope": "91Zr", "quadrupole_coupling_size_MHz": 36.1, "highest_NQR_line_MHz": 10.6}, "Sb": {"Vzz_1e21_V_per_m2": -4.57, "asymmetry": 0.24, "Vzz_axis": "along c", "isotope": "121Sb", "quadrupole_coupling_size_MHz": 60.0, "highest_NQR_line_MHz": 17.8}, "O1": {"Vzz_1e21_V_per_m2": 8.13, "asymmetry": 0.51, "isotope": "17O", "quadrupole_coupling_size_MHz": 5.03, "highest_NQR_line_MHz": 1.44}, "O2": {"Vzz_1e21_V_per_m2": 8.96, "asymmetry": 0.48, "isotope": "17O", "quadrupole_coupling_size_MHz": 5.55, "highest_NQR_line_MHz": 1.6}, "O3": {"Vzz_1e21_V_per_m2": 9.37, "asymmetry": 0.62, "isotope": "17O", "quadrupole_coupling_size_MHz": 5.8, "highest_NQR_line_MHz": 1.63}}}, "ground_state": {"method": "r²SCAN", "program": "dft", "energy_above_hull_meV_per_atom": 60, "magnetic_order": "none"}, "notes_on_the_results": {"notes": ["By Löwdin's projections, Sb's p orbital along the axis of Vzz holds 0.58 electrons, and the two across it 0.58 each on average. These counts move charge from anions to cations, so they compare only between sites with like neighbours, and to about 0.03 electron. In our tests an imbalance of under 0.2 electron followed the gradient poorly."]}, "run_times": {"this_property": ["r²SCAN single point with electric field gradients (18 atoms, 192 k-points): 15 s on 4 vCPUs (AMD EPYC).", "r²SCAN single point (18 atoms, 192 k-points): 25 s on 4 vCPUs (AMD EPYC).", "Together these used 2.7 vCPU-minutes."]}}